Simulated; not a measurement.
{"material": "amorphous Sr₀.₇Zr₀.₃O₁.₃ on monolayer WS₂", "family": "amorphous insulators on monolayer channels", "design": {"channel": "WS2", "host": "Sr", "guest": "Zr", "share": 0.3, "nitrogen": 0}, "what": "one cell of amorphous Sr₀.₇Zr₀.₃O₁.₃", "formula": "Sr30Zr13O56", "method": "Quenched from the melt with the learned potential PET-MAD, which also gave the vibrations, and relaxed with its cell in r²SCAN (our DFT code). The gap with vibrations is from one snapshot, so its difference from the gap at rest is noisy. A gap is at Γ. It passes over one filled level for every 20 anions, and up to as many empty ones that are spread over fewer than ten atoms. The optical permittivity is from r²SCAN in VASP.", "check_against_measurements": {"summary": "This method failed its check, against 20 barriers for holes by photoemission on MoS₂ and WS₂ of one or more layers. A change of insulator was 1.31 eV off (root mean square), where 0.5 was allowed and predicting no change gives 1.28. The values were 1.0 eV off, and the worst, one each of TiO₂ and ZnO, 2.5 eV. Three changes of channel on silica were 0.95 eV off, against 0.57. Six conduction edges by internal photoemission were from 0.4 eV too low to 1.4 eV too high. These figures are from before hydrogen was tethered to the anions in the melt. The channel's gap, which the barrier for electrons subtracts, is unchecked, as are the density, the permittivity and the bonds.", "properties": {}}, "caveats": ["By our own rule, a cell is partly crystallised if its cations' strongest Bragg peak is over half a perfect crystal's. Glassy ones have 0.15 to 0.4 of it, and some lie between.", "The hybrid's gaps of these glasses can miss those of real films by about 2 eV either way. Silica's is 9.9 eV against a measured 8.9 (Afanas'ev and Stesmans, 2000)."], "quench_ps": 13.8, "partly_crystallised": false, "density_g_cm3": 4.374, "optical_permittivity_zz": 3.333, "gap_ev": {"r2scan": 3.161, "hse06": 4.116, "dielectric_dependent_pbe0": 5.272, "dielectric_dependent_pbe0_with_vibrations": 5.014}, "cations": {"Sr": {"anions_around": 5.533, "median_bond_angstrom": 2.526}, "Zr": {"anions_around": 5.231, "median_bond_angstrom": 2.056}}, "largest_force_left_ev_angstrom": 0.034, "structure_from_learned_potential": {"lattice_angstrom": [[12.129, 0.0, 0.0], [0.0, 12.129, 0.0], [0.0, 0.0, 12.129]], "sites_fractional": [["O", 0.6344, 0.0772, 0.6242], ["Sr", 0.6169, 0.3891, 0.2707], ["O", 0.1632, 0.3637, 0.8978], ["O", 0.5297, 0.0644, 0.2814], ["Sr", 0.3703, 0.9083, 0.6178], ["Zr", 0.2037, 0.7214, 0.6556], ["O", 0.7079, 0.9994, 0.4275], ["Sr", 0.2337, 0.7527, 0.2414], ["O", 0.2293, 0.8397, 0.7831], ["O", 0.159, 0.2423, 0.266], ["Sr", 0.7331, 0.0364, 0.2017], ["O", 0.9132, 0.9828, 0.2423], ["Zr", 0.8578, 0.72, 0.9725], ["O", 0.5294, 0.1873, 0.8669], ["O", 0.1366, 0.5749, 0.6437], ["Sr", 0.3534, 0.5176, 0.0505], ["Sr", 0.2513, 0.9929, 0.0489], ["Sr", 0.0961, 0.9879, 0.7868], ["O", 0.6538, 0.0107, 0.0165], ["Sr", 0.0311, 0.8694, 0.1398], ["O", 0.0562, 0.8155, 0.6206], ["O", 0.3351, 0.1714, 0.0701], ["Zr", 0.6413, 0.5491, 0.0432], ["Sr", 0.4453, 0.5999, 0.326], ["O", 0.5005, 0.9596, 0.4827], ["O", 0.8167, 0.2103, 0.1461], ["O", 0.5908, 0.7702, 0.4545], ["O", 0.2707, 0.5616, 0.2283], ["O", 0.6492, 0.5073, 0.8792], ["Zr", 0.0311, 0.3363, 0.5174], ["Zr", 0.8257, 0.3429, 0.0564], ["O", 0.4351, 0.3964, 0.3569], ["Sr", 0.2364, 0.4048, 0.3428], ["O", 0.2118, 0.7975, 0.0419], ["O", 0.0742, 0.0949, 0.9633], ["O", 0.2558, 0.0537, 0.5049], ["Zr", 0.5407, 0.8821, 0.3333], ["O", 0.5291, 0.5444, 0.1552], ["O", 0.1941, 0.9618, 0.243], ["Zr", 0.3075, 0.7541, 0.9122], ["Sr", 0.5283, 0.1604, 0.0775], ["Sr", 0.8022, 0.466, 0.7478], ["Sr", 0.8405, 0.8395, 0.3582], ["O", 0.0291, 0.4551, 0.4061], ["O", 0.396, 0.0779, 0.7197], ["O", 0.429, 0.4037, 0.8973], ["Sr", 0.301, 0.1147, 0.3042], ["O", 0.0383, 0.763, 0.3239], ["Sr", 0.0216, 0.2526, 0.8144], ["Sr", 0.5326, 0.3937, 0.5278], ["O", 0.2531, 0.7732, 0.5072], ["O", 0.7775, 0.8071, 0.5634], ["O", 0.6794, 0.5749, 0.6361], ["O", 0.896, 0.6275, 0.8459], ["O", 0.63, 0.347, 0.0403], ["O", 0.6673, 0.8522, 0.2395], ["O", 0.3862, 0.3013, 0.6881], ["Sr", 0.0237, 0.6431, 0.4848], ["Sr", 0.5428, 0.8173, 0.0736], ["O", 0.962, 0.6741, 0.0838], ["O", 0.3554, 0.6699, 0.7218], ["O", 0.8372, 0.3036, 0.8986], ["Sr", 0.5431, 0.9825, 0.8522], ["O", 0.4026, 0.9007, 0.9526], ["O", 0.6639, 0.2569, 0.4247], ["Zr", 0.6439, 0.9047, 0.5684], ["O", 0.8395, 0.6354, 0.4062], ["Sr", 0.1232, 0.9153, 0.4391], ["Zr", 0.5825, 0.1185, 0.436], ["O", 0.1944, 0.3113, 0.5327], ["Zr", 0.2785, 0.1836, 0.6018], ["O", 0.4559, 0.6733, 0.9596], ["O", 0.9611, 0.2018, 0.4659], ["Zr", 0.5169, 0.1871, 0.6885], ["Sr", 0.3163, 0.2233, 0.8728], ["O", 0.5685, 0.8519, 0.7034], ["Sr", 0.1393, 0.2601, 0.0731], ["O", 0.6967, 0.7027, 0.0125], ["Sr", 0.8928, 0.8305, 0.7199], ["O", 0.2334, 0.6034, 0.9132], ["O", 0.9016, 0.0438, 0.7442], ["O", 0.6167, 0.5321, 0.4081], ["O", 0.4321, 0.7986, 0.2517], ["O", 0.9369, 0.3458, 0.652], ["Sr", 0.0599, 0.5337, 0.9527], ["Sr", 0.9768, 0.1667, 0.2761], ["Sr", 0.821, 0.1652, 0.6037], ["Sr", 0.8521, 0.0608, 0.9397], ["O", 0.9062, 0.8678, 0.9307], ["Sr", 0.2769, 0.4753, 0.7594], ["Zr", 0.7008, 0.6424, 0.4908], ["O", 0.9781, 0.3951, 0.0918], ["O", 0.627, 0.3215, 0.7128], ["O", 0.1759, 0.1587, 0.7249], ["Zr", 0.5773, 0.3525, 0.8771], ["Sr", 0.5464, 0.6596, 0.7741], ["O", 0.7691, 0.492, 0.1311], ["Sr", 0.9383, 0.5512, 0.241], ["O", 0.458, 0.1905, 0.5235]]}, "structure_after_r2scan": {"lattice_angstrom": [[12.319, 0.195, -0.059], [0.195, 12.102, -0.064], [-0.059, -0.064, 11.999]], "sites_fractional": [["O", 0.6383, 0.0779, 0.6294], ["Sr", 0.6097, 0.3874, 0.2752], ["O", 0.1639, 0.3699, 0.8989], ["O", 0.5325, 0.0703, 0.2832], ["Sr", 0.3735, 0.9103, 0.607], ["Zr", 0.222, 0.7141, 0.642], ["O", 0.7103, 0.9985, 0.4319], ["Sr", 0.2349, 0.7643, 0.2641], ["O", 0.2546, 0.8335, 0.7697], ["O", 0.1579, 0.2545, 0.2729], ["Sr", 0.7329, 0.0388, 0.194], ["O", 0.903, 0.9668, 0.2335], ["Zr", 0.8472, 0.718, 0.9695], ["O", 0.5255, 0.1854, 0.8706], ["O", 0.1423, 0.5778, 0.6366], ["Sr", 0.3515, 0.5309, 0.0493], ["Sr", 0.2346, 0.0037, 0.0614], ["Sr", 0.114, 0.9888, 0.7745], ["O", 0.6325, 0.0022, 0.0232], ["Sr", 0.0242, 0.849, 0.1419], ["O", 0.07, 0.8189, 0.6243], ["O", 0.3249, 0.1759, 0.0796], ["Zr", 0.6459, 0.5445, 0.0516], ["Sr", 0.4465, 0.6083, 0.3304], ["O", 0.5059, 0.9656, 0.4839], ["O", 0.8484, 0.1914, 0.1235], ["O", 0.5978, 0.7744, 0.4533], ["O", 0.2727, 0.5739, 0.2314], ["O", 0.6483, 0.5011, 0.8871], ["Zr", 0.0318, 0.3212, 0.5011], ["Zr", 0.8293, 0.3346, 0.053], ["O", 0.4332, 0.4075, 0.3643], ["Sr", 0.2374, 0.4187, 0.3499], ["O", 0.2036, 0.8052, 0.0514], ["O", 0.077, 0.1013, 0.9591], ["O", 0.2562, 0.0535, 0.5086], ["Zr", 0.5449, 0.8893, 0.3323], ["O", 0.5264, 0.5468, 0.1532], ["O", 0.1676, 0.983, 0.2533], ["Zr", 0.301, 0.7679, 0.9223], ["Sr", 0.5155, 0.1549, 0.0829], ["Sr", 0.7965, 0.4557, 0.7469], ["Sr", 0.8349, 0.8367, 0.3588], ["O", 0.026, 0.4518, 0.4038], ["O", 0.3981, 0.0788, 0.7175], ["O", 0.4297, 0.4028, 0.9102], ["Sr", 0.296, 0.1225, 0.313], ["O", 0.0367, 0.7644, 0.3323], ["Sr", 0.0268, 0.257, 0.8093], ["Sr", 0.5323, 0.4065, 0.5371], ["O", 0.2566, 0.7748, 0.491], ["O", 0.7792, 0.8056, 0.573], ["O", 0.6755, 0.568, 0.6352], ["O", 0.8899, 0.6266, 0.841], ["O", 0.6373, 0.3325, 0.0476], ["O", 0.6675, 0.8545, 0.2371], ["O", 0.3838, 0.3023, 0.6924], ["Sr", 0.018, 0.6405, 0.4889], ["Sr", 0.5402, 0.8219, 0.0733], ["O", 0.9509, 0.6681, 0.0818], ["O", 0.369, 0.6353, 0.675], ["O", 0.8395, 0.3002, 0.8925], ["Sr", 0.528, 0.9796, 0.8548], ["O", 0.3862, 0.9146, 0.9639], ["O", 0.6641, 0.2585, 0.4277], ["Zr", 0.6452, 0.905, 0.5739], ["O", 0.8372, 0.6322, 0.4076], ["Sr", 0.1135, 0.922, 0.4501], ["Zr", 0.5861, 0.1216, 0.4393], ["O", 0.193, 0.3084, 0.5307], ["Zr", 0.2831, 0.1858, 0.6051], ["O", 0.4453, 0.6862, 0.9533], ["O", 0.9702, 0.1796, 0.4538], ["Zr", 0.5176, 0.1883, 0.6917], ["Sr", 0.3164, 0.2269, 0.879], ["O", 0.5632, 0.8493, 0.7024], ["Sr", 0.135, 0.2734, 0.0768], ["O", 0.692, 0.6975, 0.0167], ["Sr", 0.9058, 0.8317, 0.7221], ["O", 0.2318, 0.6168, 0.9005], ["O", 0.9211, 0.0422, 0.7394], ["O", 0.617, 0.5357, 0.4069], ["O", 0.4311, 0.8119, 0.2542], ["O", 0.9384, 0.3356, 0.637], ["Sr", 0.0613, 0.5431, 0.9446], ["Sr", 0.0009, 0.1311, 0.2633], ["Sr", 0.8298, 0.1552, 0.5936], ["Sr", 0.8728, 0.0652, 0.9375], ["O", 0.8975, 0.8646, 0.9335], ["Sr", 0.2765, 0.4727, 0.7539], ["Zr", 0.7013, 0.6413, 0.4923], ["O", 0.9734, 0.4019, 0.0795], ["O", 0.6198, 0.3216, 0.7202], ["O", 0.1823, 0.1636, 0.7279], ["Zr", 0.5759, 0.3478, 0.887], ["Sr", 0.5401, 0.654, 0.7698], ["O", 0.7655, 0.4787, 0.1441], ["Sr", 0.9318, 0.5422, 0.2399], ["O", 0.4599, 0.194, 0.5247]]}, "run_times": ["r²SCAN and HSE06 on the channel in our DFT code, 2 runs (3 to 12 atoms): 22 to 28 s each on 16 vCPUs (AMD EPYC, Intel Xeon).", "melt, quench and vibrations of the glass with PET-MAD, 6 runs (99 atoms): 1,698 to 3,676 s each on 4 vCPUs (AMD EPYC).", "r²SCAN relaxation of the glass in our DFT code, 6 runs (99 atoms): 137 to 946 s each on 16 vCPUs (AMD EPYC, Intel Xeon).", "levels of the glass in our DFT code, once with HSE06 and twice with dielectric-dependent PBE0, 6 runs (99 atoms): 280 to 644 s each on 16 vCPUs (AMD EPYC, Intel Xeon).", "melt and quench of the film with PET-MAD, 16 runs (120 atoms): 625 to 4,192 s each on 4 vCPUs (AMD EPYC, Intel Xeon).", "relaxation of the sheet on the film with PET-MAD and D3, 16 runs (156 atoms): 292 to 916 s each on 4 vCPUs (AMD EPYC).", "r²SCAN+rVV10 relaxation of the stack in our DFT code, 15 runs (156 atoms): 89 to 146 s each on 16 vCPUs (AMD EPYC, Intel Xeon).", "r²SCAN+rVV10 relaxation of the stack in our DFT code, with no result as it stopped with an error, 2 runs: 159 to 172 s each on 16 vCPUs (AMD EPYC)."]}